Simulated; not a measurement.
{"formula": "Ta3Nb2Mo", "space_group": "P2_1/m", "property": "relaxed structure and formation energy", "method": {"name": "r²SCAN", "program": "dft", "known_error": "On alloys and other crystals with few anions or none in our tests, it missed measured formation enthalpies by 0.05 eV per atom and volumes by 1.5% on average. Its competing phases and elements may have used any of our builds. Put on one zero, their energies agreed within 0.13 meV per atom in nine of ten, but about one magnetic run in fifty ended in another state."}, "notes": ["A learned potential took the relaxation's first steps, and DFT finished it. No distortion of lower symmetry was looked for, except any that an order of spins or orbitals brings, so the crystal may be unstable against one.", "The values with spin–orbit coupling rest on a further run, with no atom moved. All the others leave it out.", "The hull is built from a list of measured and predicted phases of these elements, in the same method. Most of those were relaxed by a learned potential and then loosely by DFT, which in a few left the potential's cell as it was.", "In our tests the cohesive energies of 22 transition metals missed by 0.4 eV per atom on average, and a compound carries its elements' errors in proportion.", "The states at the Fermi level are averaged over about 0.1 eV.", "A label such as Ta1 counts that element's sites, in the structure's order.", "The formation energy is relative to bcc Ta, bcc Nb and bcc Mo.", "Our list of phases has no other structure of this formula, so none was compared."], "values": {"formation_energy_eV_per_atom": -0.065, "energy_above_hull_meV_per_atom": 18, "cohesive_energy_eV_per_atom": 7.13, "band_gap_eV": 0.0, "states_at_fermi_level_per_eV_per_atom": 1.0, "unenhanced_sommerfeld_coefficient_mJ_per_K2_per_mol_of_atoms": 2.36, "density_g_per_cm3": 12.99, "volume_Å3_per_atom": 17.57, "magnetic_order": "none", "formation_energy_with_spin_orbit_eV_per_atom": -0.07, "band_gap_with_spin_orbit_eV": 0.0, "states_at_fermi_level_with_spin_orbit_per_eV_per_atom": 1.0, "dimensions_of_bonding": 3, "is_polar": false, "nearest_neighbours_Å": {"Ta–Mo": 2.77, "Nb–Mo": 2.78, "Nb–Nb": 2.81, "Ta–Ta": 2.81}, "neighbours": {"Ta1": "3 Mo (1 at 2.77 and 2 at 2.79 Å), 5 Ta at 2.81 to 3.22 Å and 6 Nb at 2.91 to 3.39 Å", "Ta2": "5 Ta at 2.81 to 2.89 Å, 6 Nb at 2.81 to 3.22 Å and 3 Mo (2 at 3.28 and 1 at 3.31 Å)", "Ta3": "4 Mo (2 at 2.79, 1 at 2.81 and 1 at 2.84 Å), 8 Ta at 2.87 to 3.28 Å and 2 Nb at 2.90 and 3.34 Å", "Nb1": "1 Mo at 2.78 Å, 7 Ta (3 at 2.81 to 2.88 and 4 at 3.26 to 3.39 Å) and 6 Nb (4 at 2.81 to 2.83 and 2 at 3.37 Å)", "Nb2": "6 Nb (4 at 2.81 to 2.83 and 2 at 3.30 Å), 7 Ta at 2.90 to 3.22 Å and 1 Mo at 3.35 Å", "Mo": "10 Ta (7 at 2.77 to 2.84 and 3 at 3.28 to 3.31 Å), 2 Nb at 2.78 and 3.35 Å and 2 Mo at 3.30 Å"}, "lowest_mixture_of_other_formulas": [{"formula": "Ta5Mo2", "space_group": "C2/m", "share_of_atoms": 0.583, "formation_energy_eV_per_atom": -0.141, "structure_is_from": "Alexandria"}, {"formula": "Ta3Nb13", "space_group": "Amm2", "share_of_atoms": 0.392, "formation_energy_eV_per_atom": -0.003, "structure_is_from": "Alexandria"}, {"formula": "Ta2Nb3", "space_group": "C2/m", "share_of_atoms": 0.025, "formation_energy_eV_per_atom": -0.005, "structure_is_by_analogy": true}], "energy_above_that_mixture_meV_per_atom": 18}, "structure": {"cell": {"a": 5.648, "b": 4.612, "c": 8.094, "beta": 90.07}, "sites": [["Ta", "2e", 0.0007, 0.25, 0.263], ["Ta", "2e", 0.4972, 0.25, 0.2444], ["Ta", "2e", 0.6738, 0.25, 0.5773], ["Nb", "2e", 0.3243, 0.25, 0.9101], ["Nb", "2e", 0.8246, 0.25, 0.92], ["Mo", "2e", 0.1715, 0.25, 0.5839]], "relaxed_in": "r²SCAN", "before_relaxation": {"source": "a calculated one from the Alexandria database", "space_group": "P2_1/m", "cell": {"a": 5.699, "b": 4.635, "c": 8.093, "beta": 90.38}, "sites": [["Ta", "2e", 0, 0.25, 0.2623], ["Ta", "2e", 0.4977, 0.25, 0.245], ["Ta", "2e", 0.6729, 0.25, 0.5777], ["Nb", "2e", 0.325, 0.25, 0.9102], ["Nb", "2e", 0.8264, 0.25, 0.9199], ["Mo", "2e", 0.1711, 0.25, 0.5837]]}}, "notes_on_the_results": {"notes": ["The relaxed crystal is itself among the listed phases, one from Alexandria.", "No lower state came from starting with parallel or opposed spins."]}, "run_times": {"relaxation_and_ground_state": ["The learned potential PET-MAD, first guess at the structure, which DFT may not use (12 atoms): 10 s on 4 vCPUs (Intel Xeon).", "r²SCAN single point, 3 runs (12 atoms): from 16 s (160 k-points, light settings) to 22 s (48 k-points, spin-polarised) on 4 vCPUs (AMD EPYC), summing to 57 s.", "r²SCAN single point, 18 runs: from 10 s (12 atoms, 160 k-points, spin-polarised, light settings) to 32 s (24 atoms, 96 k-points, spin-polarised, light settings) on 16 vCPUs (AMD EPYC), summing to 4.8 min.", "r²SCAN relaxation, 2 runs (12 atoms): 17 s (180 k-points, 6 steps) and 28 s (432 k-points, 5 steps) on 16 vCPUs (AMD EPYC).", "r²SCAN single point with band energies (12 atoms, 224 k-points, bands at 288 k-points): 19 s on 16 vCPUs (AMD EPYC).", "r²SCAN single point with density of states (12 atoms, 96 k-points, 768-point k-mesh for the density of states): 13 s on 16 vCPUs (AMD EPYC).", "r²SCAN+SOC single point with density of states (12 atoms, 96 k-points, 768-point k-mesh for the density of states): 50 s on 16 vCPUs (AMD EPYC).", "Together these used 1.9 vCPU-hours."]}}